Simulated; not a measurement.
{"formula": "Sr2YZrO6", "space_group": "P2_1/c", "property": "band gap", "method": {"name": "HSE06, without phonons or spin–orbit coupling", "program": "dft", "known_error": "In our tests HSE06 and r²SCAN disagreed on which magnets are half-metals, as on Co₂MnSi and Co₂FeSi, and we have no test of one spin's gap against measurement."}, "notes": ["HSE06 exaggerates a metal's splitting of the spins, and can make a half-metal of one that really has no such gap, or no moments.", "The calculation keeps the crystal's symmetry, so it could miss a gap that needs orbitals or charges to order, or atoms to pair.", "The remaining notes are on the crystal's structure and ground state.", "r²SCAN can give a metal moments that are too large, or that the real one lacks, and can choose the wrong order."], "caution": "The crystal's structure or ground state is in some doubt; see the notes after the results.", "structure": {"cell": {"a": 5.877, "b": 6.015, "c": 10.232, "beta": 125.09}, "sites": [["Sr", "4e", 0.2622, 0.0441, 0.7482], ["Y", "2a", 0, 0, 0], ["Zr", "2d", 0.5, 0, 0.5], ["O", "4e", 0.1642, 0.0343, 0.2593], ["O", "4e", 0.2645, 0.7012, 0.0482], ["O", "4e", 0.3548, 0.2195, 0.0534]], "relaxed_in": "r²SCAN", "starting_structure": "a calculated one from the Alexandria database"}, "values": {"band_gap_eV": 0.0, "gap_of_one_spin_eV": 6.34, "sizes_of_the_largest_moments_within_atomic_spheres_μB": {"O": 0.25}}, "ground_state": {"method": "r²SCAN", "program": "dft", "energy_above_hull_meV_per_atom": 108, "band_gap_eV": 0.0, "magnetic_order": "ferromagnetic"}, "notes_on_the_results": {"notes": ["The bands touch, cross or nearly do, so any gap is under 0.05 eV.", "The band edges aren't followed once the gap has closed, so how far the bands overlap or have crossed is unknown.", "It is a half-metal in HSE06: the majority spin has a gap of 6.34 eV, with the Fermi level about 0.3 eV above the gap's lower edge.", "In r²SCAN it is a half-metal too.", "The remaining notes are on the crystal's structure and ground state.", "The crystal's carriers and moments are those of holes in its anions' p bands. A functional without exact exchange spreads such holes too far, and so can a hybrid on the same symmetric structure. A real crystal would probably trap them, on single anions or in bonds between two, and not be a magnetic metal."]}, "run_times": {"this_property": ["HSE06 single point with band energies (20 atoms, 60 k-points, bands at 14 k-points, spin-polarised): 1.9 min on 16 vCPUs (AMD EPYC)."]}}